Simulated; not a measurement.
{"formula": "Ti3Fe8Al", "space_group": "P3m1", "property": "magnetic ground state among collinear orders", "method": {"name": "r²SCAN", "program": "dft", "known_error": "On metals of V to Ni other than oxides and halides in our tests, it told rightly whether a magnet has a net moment or is an antiferromagnet in 82 of 96, made strong magnets' net moments 14% too large on average, and gave moments to 13 of 22 that have no magnetic order. Its competing phases and elements may have used any of our builds. Put on one zero, their energies agreed within 0.13 meV per atom in nine of ten, but about one magnetic run in fifty ended in another state."}, "notes": ["The moments are spins alone, and a site's is that within a sphere whose radius is about 0.4 of its atom's shortest bond.", "A label such as Ti1 counts that element's sites, in the structure's order.", "Moments that are too large can reverse the polarisation's sign, as they do in iron.", "r²SCAN puts the magnetic metals Cr, Fe and Co too low in energy beside many of their compounds, so one that has been made can seem unstable, most of all where that element is among its competing phases.", "In our tests r²SCAN made most magnetic metals' net moments too large, a few by over half. A weak moment can be several times too large, and even a large one may not be real."], "caution": "Some of these results are doubtful; see the notes after them.", "values": {"magnetic_order": "ferrimagnetic", "kind_of_order_is_decided_in_this_method": true, "net_moment_μB_per_formula_unit": 14.12, "magnetisation_T": 1.05, "site_moments_μB": {"Ti1": -1.13, "Ti2": -1.11, "Ti3": -1.02, "Fe1": 2.5, "Fe2": 2.43, "Fe3": 2.47, "Fe4": 2.4, "Al": -0.14}, "spin_polarisation_at_fermi_level_percent": -2, "list_of_orders": [{"order": "the ground state's order (spins opposed in none of the Fe2–Fe4 pairs at 2.40 Å, none of the Fe1–Fe3 pairs at 2.41 Å, none of the Fe1–Fe4 pairs at 2.42 Å, none of the Fe2–Fe3 pairs at 2.42 Å and all of the Fe4–Ti1 pairs at 2.76 Å)", "energy_meV_per_magnetic_atom": 0}, {"order": "spins opposed in all of the Fe2–Fe4 pairs at 2.40 Å, none of the Fe1–Fe3 pairs at 2.41 Å, none of the Fe1–Fe4 pairs at 2.42 Å, none of the Fe2–Fe3 pairs at 2.42 Å and none of the Fe4–Ti1 pairs at 2.76 Å (0.5 to 1.0 μB on Ti)", "energy_meV_per_magnetic_atom": 43}, {"order": "spins opposed in none of the Fe2–Fe4 pairs at 2.40 Å, none of the Fe1–Fe3 pairs at 2.41 Å, none of the Fe1–Fe4 pairs at 2.42 Å and all of the Fe2–Fe3 pairs at 2.42 Å (1.0 μB on only 2/3 of the Ti)", "energy_meV_per_magnetic_atom": 75}]}, "structure": {"cell": {"a": 4.813, "c": 7.82}, "sites": [["Ti", "1a", 0, 0, 0], ["Ti", "1a", 0, 0, 0.3832], ["Ti", "1b", "1/3", "2/3", 0.5105], ["Fe", "1c", "2/3", "1/3", 0.4421], ["Fe", "1c", "2/3", "1/3", 0.942], ["Fe", "3d", 0.4971, 0.5029, 0.1926], ["Fe", "3d", 0.835, 0.165, 0.6936], ["Al", "1b", "1/3", "2/3", 0.8811]], "relaxed_in": "r²SCAN", "starting_structure": "a calculated one, made by putting other elements into a structure from the Materials Project or the Crystallography Open Database and relaxing it with the learned potential PET-OMat"}, "ground_state": {"method": "r²SCAN", "program": "dft", "energy_above_hull_meV_per_atom": 22}, "notes_on_the_results": {"notes": ["By their coarse meshes of k-points, the list's energies can be several meV off.", "The polarisation is averaged over about 0.1 eV, and is negative since it favours the minority spin.", "Another structure of this formula, one built by analogy with a form of Zr₃Fe₈Al, in space group R3m, lies 14 meV per atom below the crystal.", "This is the lowest state found from 53 collinear starts. The list's distances and energies, per Fe, are from rougher runs with fewer k-points, on the structure relaxed from parallel spins. Some spins of a parallel start turned over by themselves, so there is no relaxed parallel state to compare with. The list leaves out further states, from +91 up."]}}